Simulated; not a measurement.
{"material": "amorphous Si₀.₉Er₀.₁O₁.₆₇N₀.₁₉ on GaN", "family": "amorphous insulators on GaN and silicon carbide", "design": {"channel": "GaN", "host": "Si", "guest": "Er", "share": 0.1, "nitrogen": 0.1}, "what": "one periodic stack of amorphous Si₀.₉Er₀.₁O₁.₆₇N₀.₁₉ and GaN(0001), with two interfaces", "formula": "Er4Ga120H18N128O79Si38", "method": "Quenched from the melt with the learned potential PET-MAD, and partly relaxed in r²SCAN (our DFT code) with the channel's inner planes held. The barriers use this stack's line-up, HSE06 edges for the channel, and dielectric-dependent PBE0 edges for the vibrating glass. The channel is two mirrored halves, whose backs are capped with hydrogen and face each other across a gap.", "check_against_measurements": {"summary": "Barriers for holes were compared with 18 photoemission values from three groups, mostly of simple oxides on GaN. A change of insulator within one group's values was 0.63 eV off, against 1.03 eV for predicting no change, but among the metal oxides alone it was hardly better than predicting no change. Barriers for electrons failed the same check (1.6 eV off, no better than no change), and oxynitrides, the interface's own dipole and the other properties are unchecked.", "properties": {"barrier for holes": {"bar": "missed, with an error in a change of 0.63 eV, where 0.5 was allowed and predicting no change gives 1.03", "least_change_taken_as_resolved": "0.65 eV"}}, "failed": {"barrier for electrons": "an error in a change of 1.63 eV, against a bar of 0.50 and 1.60 for predicting no change"}}, "known_limit": "Against 12 measured cases on GaN and SiC, ten of this method's conduction edges were within about 0.8 eV, as often high as low. MgO's was about 3 eV too low, and that of an oxide of Al and Ti 1.5 eV too high. So a change in the barrier for electrons between insulators was no better than predicting none. Where our DFT code holds a lanthanide's 4f shell in the core, it uses pslibrary's PAW files with an added f projector. That projector was set by agreement with VASP, so a repeat in VASP isn't wholly independent.", "caveats": ["The learned potential treated Er as Y. DFT has Er with its 4f shell in the core, so the edges leave out any 4f levels.", "By our own rule, a cell is partly crystallised if its cations' strongest Bragg peak is over half a perfect crystal's. Glassy ones have 0.15 to 0.4 of it, and some lie between.", "The hybrid's gaps of these glasses can miss those of real films by about 2 eV either way. Silica's is 9.9 eV against a measured 8.9 (Afanas'ev and Stesmans, 2000), and MgO's barriers on GaN are 2.3 eV for holes and 0.1 for electrons, against a measured 1.2 and 2.8 (Supardan and colleagues, 2019)."], "against_photoemission": "This very pair wasn't compared. In the check's SiO₂ on GaN, the barrier for holes is within 0.1 eV of the median of 2 series of measurements (whose values span 1.2 eV). Nitrogen moves the valence edge, and this design may miss by another amount.", "quench_ps": 13.8, "partly_crystallised": false, "strongest_bragg_peak_of_the_cations": 0.225, "barriers_ev": {"electrons": 3.176, "holes": 1.409}, "r2scan_gap_at_one_k_point_ev": 1.982, "largest_force_left_ev_angstrom": 0.105, "structure_from_learned_potential": {"lattice_angstrom": [[9.567, 5.524, 0.0], [-9.567, 5.524, 0.0], [0.0, 0.0, 48.802]], "sites_fractional": [["Ga", 0.0004, 0.5008, 0.5736], ["Ga", 0.1616, 0.8293, 0.5707], ["Ga", 0.0025, 0.003, 0.5747], ["Ga", 0.1668, 0.3351, 0.58], ["Ga", 0.3328, 0.6742, 0.5753], ["Ga", 0.3475, 0.1762, 0.5738], ["Ga", 0.507, 0.5065, 0.5755], ["Ga", 0.6729, 0.8366, 0.575], ["Ga", 0.5005, 0.9997, 0.5697], ["Ga", 0.6645, 0.3345, 0.5806], ["Ga", 0.8333, 0.6663, 0.5715], ["Ga", 0.8362, 0.1659, 0.575], ["N", 0.1666, 0.6663, 0.5599], ["N", 0.3323, 0.999, 0.5616], ["N", 0.1743, 0.171, 0.5636], ["N", 0.3344, 0.5041, 0.565], ["N", 0.5053, 0.8355, 0.5614], ["N", 0.5093, 0.3443, 0.5609], ["N", 0.6691, 0.6705, 0.5603], ["N", 0.8365, 0.0006, 0.561], ["N", 0.6675, 0.1696, 0.5635], ["N", 0.8311, 0.4985, 0.5617], ["N", 0.9991, 0.835, 0.56], ["N", 0.0031, 0.3332, 0.5622], ["Ga", 0.1664, 0.6655, 0.5208], ["Ga", 0.3327, 0.0004, 0.5208], ["Ga", 0.1677, 0.1682, 0.5228], ["Ga", 0.3328, 0.4995, 0.5233], ["Ga", 0.5009, 0.8323, 0.5212], ["Ga", 0.503, 0.336, 0.5218], ["Ga", 0.6663, 0.6668, 0.5212], ["Ga", 0.8335, 0.9997, 0.5216], ["Ga", 0.6688, 0.1698, 0.5222], ["Ga", 0.8323, 0.4988, 0.522], ["Ga", 0.999, 0.8337, 0.5206], ["Ga", 0.0013, 0.3331, 0.5224], ["N", 0.0, 0.5, 0.5086], ["N", 0.1667, 0.8333, 0.5086], ["N", 0.0, 0.0, 0.5086], ["N", 0.1667, 0.3333, 0.5086], ["N", 0.3333, 0.6667, 0.5086], ["N", 0.3333, 0.1667, 0.5086], ["N", 0.5, 0.5, 0.5086], ["N", 0.6667, 0.8333, 0.5086], ["N", 0.5, 0.0, 0.5086], ["N", 0.6667, 0.3333, 0.5086], ["N", 0.8333, 0.6667, 0.5086], ["N", 0.8333, 0.1667, 0.5086], ["Ga", 0.0, 0.5, 0.4685], ["Ga", 0.1667, 0.8333, 0.4685], ["Ga", 0.0, 0.0, 0.4685], ["Ga", 0.1667, 0.3333, 0.4685], ["Ga", 0.3333, 0.6667, 0.4685], ["Ga", 0.3333, 0.1667, 0.4685], ["Ga", 0.5, 0.5, 0.4685], ["Ga", 0.6667, 0.8333, 0.4685], ["Ga", 0.5, 0.0, 0.4685], ["Ga", 0.6667, 0.3333, 0.4685], ["Ga", 0.8333, 0.6667, 0.4685], ["Ga", 0.8333, 0.1667, 0.4685], ["N", 0.1667, 0.6667, 0.4554], ["N", 0.3333, 1.0, 0.4554], ["N", 0.1667, 0.1667, 0.4554], ["N", 0.3333, 0.5, 0.4554], ["N", 0.5, 0.8333, 0.4554], ["N", 0.5, 0.3333, 0.4554], ["N", 0.6667, 0.6667, 0.4554], ["N", 0.8333, 1.0, 0.4554], ["N", 0.6667, 0.1667, 0.4554], ["N", 0.8333, 0.5, 0.4554], ["N", 0.0, 0.8333, 0.4554], ["N", 1.0, 0.3333, 0.4554], ["Ga", 0.1667, 0.6667, 0.4153], ["Ga", 0.3333, 1.0, 0.4153], ["Ga", 0.1667, 0.1667, 0.4153], ["Ga", 0.3333, 0.5, 0.4153], ["Ga", 0.5, 0.8333, 0.4153], ["Ga", 0.5, 0.3333, 0.4153], ["Ga", 0.6667, 0.6667, 0.4153], ["Ga", 0.8333, 1.0, 0.4153], ["Ga", 0.6667, 0.1667, 0.4153], ["Ga", 0.8333, 0.5, 0.4153], ["Ga", 0.0, 0.8333, 0.4153], ["Ga", 1.0, 0.3333, 0.4153], ["N", 0.0, 0.5, 0.4022], ["N", 0.1667, 0.8333, 0.4022], ["N", 0.0, 0.0, 0.4022], ["N", 0.1667, 0.3333, 0.4022], ["N", 0.3333, 0.6667, 0.4022], ["N", 0.3333, 0.1667, 0.4022], ["N", 0.5, 0.5, 0.4022], ["N", 0.6667, 0.8333, 0.4022], ["N", 0.5, 0.0, 0.4022], ["N", 0.6667, 0.3333, 0.4022], ["N", 0.8333, 0.6667, 0.4022], ["N", 0.8333, 0.1667, 0.4022], ["Ga", 0.0, 0.5, 0.3621], ["Ga", 0.1667, 0.8333, 0.3621], ["Ga", 0.0, 0.0, 0.3621], ["Ga", 0.1667, 0.3333, 0.3621], ["Ga", 0.3333, 0.6667, 0.3621], ["Ga", 0.3333, 0.1667, 0.3621], ["Ga", 0.5, 0.5, 0.3621], ["Ga", 0.6667, 0.8333, 0.3621], ["Ga", 0.5, 0.0, 0.3621], ["Ga", 0.6667, 0.3333, 0.3621], ["Ga", 0.8333, 0.6667, 0.3621], ["Ga", 0.8333, 0.1667, 0.3621], ["N", 0.1667, 0.6667, 0.3489], ["N", 0.3333, 1.0, 0.3489], ["N", 0.1667, 0.1667, 0.3489], ["N", 0.3333, 0.5, 0.3489], ["N", 0.5, 0.8333, 0.3489], ["N", 0.5, 0.3333, 0.3489], ["N", 0.6667, 0.6667, 0.3489], ["N", 0.8333, 1.0, 0.3489], ["N", 0.6667, 0.1667, 0.3489], ["N", 0.8333, 0.5, 0.3489], ["N", 0.0, 0.8333, 0.3489], ["N", 1.0, 0.3333, 0.3489], ["H", 0.3333, 1.0, 0.328], ["H", 0.1667, 0.1667, 0.328], ["H", 0.3333, 0.5, 0.328], ["H", 0.5, 0.8333, 0.328], ["H", 0.6667, 0.6667, 0.328], ["H", 0.6667, 0.1667, 0.328], ["H", 0.8333, 0.5, 0.328], ["H", 0.0, 0.8333, 0.328], ["H", 1.0, 0.3333, 0.328], ["Ga", 0.9917, 0.4941, 0.0013], ["Ga", 0.1689, 0.8343, 0.0015], ["Ga", 0.998, 0.9925, 0.9997], ["Ga", 0.1492, 0.3134, 0.9999], ["Ga", 0.3284, 0.6569, 0.9941], ["Ga", 0.3375, 0.1732, 0.9988], ["Ga", 0.5006, 0.5014, 0.0041], ["Ga", 0.6641, 0.83, 0.0007], ["Ga", 0.5122, 0.0022, 0.9991], ["Ga", 0.672, 0.3399, 0.0003], ["Ga", 0.837, 0.6689, 0.0012], ["Ga", 0.8273, 0.169, 0.0027], ["N", 0.1668, 0.6604, 0.0108], ["N", 0.3432, 0.0064, 0.0108], ["N", 0.1671, 0.1597, 0.013], ["N", 0.323, 0.49, 0.0109], ["N", 0.4905, 0.8248, 0.0122], ["N", 0.5006, 0.3342, 0.0141], ["N", 0.6683, 0.6676, 0.0144], ["N", 0.8315, 0.0015, 0.0124], ["N", 0.6666, 0.1735, 0.0145], ["N", 0.832, 0.5025, 0.0149], ["N", 0.0023, 0.8337, 0.0155], ["N", 0.9979, 0.3293, 0.0146], ["Ga", 0.1676, 0.6656, 0.0522], ["Ga", 0.3355, 0.0018, 0.0523], ["Ga", 0.1671, 0.1655, 0.053], ["Ga", 0.3308, 0.4994, 0.0524], ["Ga", 0.4976, 0.8315, 0.0523], ["Ga", 0.5001, 0.3326, 0.0537], ["Ga", 0.6682, 0.6676, 0.054], ["Ga", 0.8335, 1.0, 0.0531], ["Ga", 0.6664, 0.1678, 0.054], ["Ga", 0.8328, 0.5004, 0.0539], ["Ga", 0.0001, 0.8334, 0.0541], ["Ga", 0.0002, 0.333, 0.0541], ["N", 0.0, 0.5, 0.0663], ["N", 0.1667, 0.8333, 0.0663], ["N", 0.0, 0.0, 0.0663], ["N", 0.1667, 0.3333, 0.0663], ["N", 0.3333, 0.6667, 0.0663], ["N", 0.3333, 0.1667, 0.0663], ["N", 0.5, 0.5, 0.0663], ["N", 0.6667, 0.8333, 0.0663], ["N", 0.5, 0.0, 0.0663], ["N", 0.6667, 0.3333, 0.0663], ["N", 0.8333, 0.6667, 0.0663], ["N", 0.8333, 0.1667, 0.0663], ["Ga", 0.0, 0.5, 0.1064], ["Ga", 0.1667, 0.8333, 0.1064], ["Ga", 0.0, 0.0, 0.1064], ["Ga", 0.1667, 0.3333, 0.1064], ["Ga", 0.3333, 0.6667, 0.1064], ["Ga", 0.3333, 0.1667, 0.1064], ["Ga", 0.5, 0.5, 0.1064], ["Ga", 0.6667, 0.8333, 0.1064], ["Ga", 0.5, 0.0, 0.1064], ["Ga", 0.6667, 0.3333, 0.1064], ["Ga", 0.8333, 0.6667, 0.1064], ["Ga", 0.8333, 0.1667, 0.1064], ["N", 0.1667, 0.6667, 0.1196], ["N", 0.3333, 1.0, 0.1196], ["N", 0.1667, 0.1667, 0.1196], ["N", 0.3333, 0.5, 0.1196], ["N", 0.5, 0.8333, 0.1196], ["N", 0.5, 0.3333, 0.1196], ["N", 0.6667, 0.6667, 0.1196], ["N", 0.8333, 1.0, 0.1196], ["N", 0.6667, 0.1667, 0.1196], ["N", 0.8333, 0.5, 0.1196], ["N", 0.0, 0.8333, 0.1196], ["N", 1.0, 0.3333, 0.1196], ["Ga", 0.1667, 0.6667, 0.1597], ["Ga", 0.3333, 1.0, 0.1597], ["Ga", 0.1667, 0.1667, 0.1597], ["Ga", 0.3333, 0.5, 0.1597], ["Ga", 0.5, 0.8333, 0.1597], ["Ga", 0.5, 0.3333, 0.1597], ["Ga", 0.6667, 0.6667, 0.1597], ["Ga", 0.8333, 1.0, 0.1597], ["Ga", 0.6667, 0.1667, 0.1597], ["Ga", 0.8333, 0.5, 0.1597], ["Ga", 0.0, 0.8333, 0.1597], ["Ga", 1.0, 0.3333, 0.1597], ["N", 0.0, 0.5, 0.1728], ["N", 0.1667, 0.8333, 0.1728], ["N", 0.0, 0.0, 0.1728], ["N", 0.1667, 0.3333, 0.1728], ["N", 0.3333, 0.6667, 0.1728], ["N", 0.3333, 0.1667, 0.1728], ["N", 0.5, 0.5, 0.1728], ["N", 0.6667, 0.8333, 0.1728], ["N", 0.5, 0.0, 0.1728], ["N", 0.6667, 0.3333, 0.1728], ["N", 0.8333, 0.6667, 0.1728], ["N", 0.8333, 0.1667, 0.1728], ["Ga", 0.0, 0.5, 0.2129], ["Ga", 0.1667, 0.8333, 0.2129], ["Ga", 0.0, 0.0, 0.2129], ["Ga", 0.1667, 0.3333, 0.2129], ["Ga", 0.3333, 0.6667, 0.2129], ["Ga", 0.3333, 0.1667, 0.2129], ["Ga", 0.5, 0.5, 0.2129], ["Ga", 0.6667, 0.8333, 0.2129], ["Ga", 0.5, 0.0, 0.2129], ["Ga", 0.6667, 0.3333, 0.2129], ["Ga", 0.8333, 0.6667, 0.2129], ["Ga", 0.8333, 0.1667, 0.2129], ["N", 0.1667, 0.6667, 0.226], ["N", 0.3333, 1.0, 0.226], ["N", 0.1667, 0.1667, 0.226], ["N", 0.3333, 0.5, 0.226], ["N", 0.5, 0.8333, 0.226], ["N", 0.5, 0.3333, 0.226], ["N", 0.6667, 0.6667, 0.226], ["N", 0.8333, 1.0, 0.226], ["N", 0.6667, 0.1667, 0.226], ["N", 0.8333, 0.5, 0.226], ["N", 0.0, 0.8333, 0.226], ["N", 1.0, 0.3333, 0.226], ["H", 0.3333, 1.0, 0.2469], ["H", 0.1667, 0.1667, 0.2469], ["H", 0.3333, 0.5, 0.2469], ["H", 0.5, 0.8333, 0.2469], ["H", 0.6667, 0.6667, 0.2469], ["H", 0.6667, 0.1667, 0.2469], ["H", 0.8333, 0.5, 0.2469], ["H", 0.0, 0.8333, 0.2469], ["H", 1.0, 0.3333, 0.2469], ["O", 0.3993, 0.8362, 0.8228], ["O", 0.9176, 0.3238, 0.6474], ["O", 0.002, 0.6875, 0.8759], ["O", 0.1575, 0.367, 0.8021], ["O", 0.1214, 0.8106, 0.6098], ["Si", 0.4236, 0.7839, 0.8517], ["Si", 0.8171, 0.1662, 0.9049], ["O", 0.2492, 0.144, 0.635], ["O", 0.3951, 0.8739, 0.8757], ["Si", 0.4843, 0.9096, 0.7214], ["O", 0.364, 0.4868, 0.7184], ["N", 0.9856, 0.9602, 0.9617], ["O", 0.6657, 0.8031, 0.6118], ["Si", 0.6514, 0.0692, 0.7683], ["O", 0.6097, 0.7096, 0.7058], ["O", 0.033, 0.6726, 0.7005], ["Si", 0.8887, 0.4352, 0.631], ["N", 0.6396, 0.8085, 0.9629], ["O", 0.9694, 0.7196, 0.8016], ["O", 0.8351, 0.4505, 0.7316], ["O", 0.9424, 0.2141, 0.8844], ["O", 0.2197, 0.1694, 0.8085], ["O", 0.753, 0.6179, 0.8925], ["Si", 0.5237, 0.3744, 0.9513], ["O", 0.0927, 0.4463, 0.9352], ["Si", 0.5457, 0.5132, 0.7793], ["O", 0.1584, 0.9925, 0.7619], ["Si", 0.9326, 0.4214, 0.9383], ["O", 0.5823, 0.8395, 0.8648], ["O", 0.2725, 0.3319, 0.6709], ["O", 0.5386, 0.4662, 0.6846], ["O", 0.7022, 0.6875, 0.6565], ["O", 0.7988, 0.6604, 0.8414], ["Si", 0.0412, 0.6905, 0.7758], ["O", 0.5258, 0.5205, 0.9641], ["O", 0.199, 0.6952, 0.9119], ["O", 0.459, 0.1785, 0.6642], ["O", 0.2592, 0.3447, 0.85], ["O", 0.9863, 0.0727, 0.7773], ["Si", 0.6646, 0.6252, 0.6869], ["O", 0.4104, 0.1357, 0.7603], ["O", 0.2486, 0.2577, 0.759], ["O", 0.0166, 0.1502, 0.6557], ["O", 0.4255, 0.4415, 0.803], ["O", 0.5216, 0.3996, 0.9184], ["Si", 0.2387, 0.5817, 0.9233], ["O", 0.0671, 0.2278, 0.9641], ["Si", 0.9819, 0.0835, 0.9425], ["Si", 0.2685, 0.3362, 0.8159], ["Si", 0.3418, 0.4925, 0.8694], ["O", 0.4271, 0.7485, 0.7308], ["O", 0.9902, 0.3307, 0.7452], ["Si", 0.1798, 0.2364, 0.6446], ["O", 0.5603, 0.5259, 0.6121], ["O", 0.0185, 0.5219, 0.6102], ["Si", 0.361, 0.8031, 0.7907], ["N", 0.347, 0.6184, 0.953], ["Si", 0.0496, 0.6911, 0.9074], ["O", 0.1545, 0.8419, 0.9651], ["Si", 0.3813, 0.3798, 0.6955], ["Si", 0.5198, 0.6595, 0.9485], ["Si", 0.8829, 0.3768, 0.755], ["Si", 0.678, 0.6748, 0.6237], ["Si", 0.82, 0.7033, 0.8099], ["O", 0.3651, 0.2538, 0.961], ["O", 0.999, 0.5217, 0.7747], ["Er", 0.3351, 0.9692, 0.6809], ["O", 0.9007, 0.3956, 0.9705], ["Si", 0.294, 0.9661, 0.7591], ["O", 0.7422, 0.3643, 0.6149], ["Si", 0.8623, 0.006, 0.8006], ["Si", 0.0084, 0.8232, 0.953], ["Si", 0.9915, 0.8319, 0.6237], ["Si", 0.5514, 0.9281, 0.8888], ["Si", 0.8748, 0.723, 0.8706], ["O", 0.3348, 0.6543, 0.7824], ["N", 0.2028, 0.7459, 0.6593], ["O", 0.9191, 0.0827, 0.8288], ["O", 0.4964, 0.5064, 0.8718], ["Si", 0.6585, 0.951, 0.9458], ["O", 0.4964, 0.9322, 0.6894], ["O", 0.9672, 0.7094, 0.7484], ["O", 0.3341, 0.7549, 0.6082], ["N", 0.1369, 0.3098, 0.6179], ["O", 0.7319, 0.0149, 0.7874], ["O", 0.8158, 0.2913, 0.9215], ["Er", 0.0259, 0.1032, 0.8656], ["O", 0.3568, 0.9755, 0.6325], ["O", 0.6236, 0.0428, 0.9674], ["O", 0.7882, 0.6317, 0.705], ["O", 0.8445, 0.1308, 0.6109], ["O", 0.6292, 0.0204, 0.7364], ["O", 0.528, 0.397, 0.7568], ["O", 0.3656, 0.2483, 0.7141], ["O", 0.0051, 0.8142, 0.6563], ["O", 0.8114, 0.8404, 0.8029], ["O", 0.9035, 0.5462, 0.6549], ["O", 0.6967, 0.5759, 0.7926], ["Si", 0.0358, 0.6853, 0.6672], ["O", 0.4635, 0.2042, 0.6047], ["Si", 0.5911, 0.5461, 0.899], ["O", 0.9386, 0.5552, 0.9245], ["Si", 0.4898, 0.645, 0.7287], ["N", 0.8213, 0.0567, 0.9314], ["O", 0.6677, 0.0905, 0.8887], ["O", 0.3444, 0.9336, 0.7287], ["O", 0.9285, 0.8856, 0.8724], ["O", 0.4812, 0.9633, 0.7777], ["Si", 0.3975, 0.1432, 0.6342], ["Er", 0.2398, 0.3291, 0.9331], ["Er", 0.1906, 0.4554, 0.7636], ["O", 0.0355, 0.8187, 0.9203], ["O", 0.6409, 0.3506, 0.9636], ["O", 0.5364, 0.6268, 0.7592], ["O", 0.0909, 0.1358, 0.9165], ["O", 0.0004, 0.9682, 0.6115], ["N", 0.22, 0.812, 0.7777], ["N", 0.284, 0.493, 0.9009], ["Si", 0.1464, 0.1159, 0.7778], ["O", 0.3424, 0.615, 0.8508], ["O", 0.7396, 0.2427, 0.7685], ["Si", 0.9022, 0.6118, 0.7215], ["O", 0.873, 0.6831, 0.9648], ["Si", 0.9661, 0.2249, 0.6322], ["Si", 0.2542, 0.8052, 0.6279], ["Si", 0.3909, 0.2584, 0.747], ["O", 0.8385, 0.6976, 0.612], ["O", 0.5421, 0.8855, 0.9209], ["O", 0.5662, 0.6518, 0.9178]]}, "structure_after_r2scan": {"lattice_angstrom": [[9.567, 5.524, 0.0], [-9.567, 5.524, 0.0], [0.0, 0.0, 48.802]], "sites_fractional": [["Ga", 0.9989, 0.4995, 0.5737], ["Ga", 0.16, 0.8277, 0.571], ["Ga", 0.0021, 0.0021, 0.575], ["Ga", 0.1654, 0.3354, 0.5798], ["Ga", 0.3319, 0.6743, 0.5754], ["Ga", 0.3467, 0.174, 0.5745], ["Ga", 0.5055, 0.5054, 0.5757], ["Ga", 0.671, 0.8355, 0.5751], ["Ga", 0.4988, 0.9998, 0.5708], ["Ga", 0.6645, 0.3327, 0.5804], ["Ga", 0.8315, 0.6653, 0.5718], ["Ga", 0.8356, 0.1648, 0.5749], ["N", 0.1653, 0.6653, 0.56], ["N", 0.3302, 0.9972, 0.5616], ["N", 0.174, 0.1705, 0.5639], ["N", 0.334, 0.5045, 0.5648], ["N", 0.5042, 0.8358, 0.5616], ["N", 0.5076, 0.3424, 0.5615], ["N", 0.6679, 0.6694, 0.5604], ["N", 0.8359, 0.9991, 0.5612], ["N", 0.6669, 0.1682, 0.5633], ["N", 0.8304, 0.4985, 0.5617], ["N", 0.9976, 0.8337, 0.5602], ["N", 0.0019, 0.3326, 0.562], ["Ga", 0.1663, 0.6654, 0.5209], ["Ga", 0.3326, 0.0002, 0.521], ["Ga", 0.1678, 0.1682, 0.523], ["Ga", 0.3328, 0.4997, 0.5234], ["Ga", 0.5009, 0.8327, 0.5215], ["Ga", 0.5028, 0.3359, 0.5221], ["Ga", 0.6663, 0.6667, 0.5213], ["Ga", 0.8335, 0.9995, 0.5218], ["Ga", 0.6684, 0.1692, 0.5223], ["Ga", 0.8323, 0.499, 0.5221], ["Ga", 0.9988, 0.8336, 0.5208], ["Ga", 0.0012, 0.3332, 0.5223], ["N", 0.0, 0.5, 0.5086], ["N", 0.1667, 0.8333, 0.5086], ["N", 0.0, 0.0, 0.5086], ["N", 0.1667, 0.3333, 0.5086], ["N", 0.3333, 0.6667, 0.5086], ["N", 0.3333, 0.1667, 0.5086], ["N", 0.5, 0.5, 0.5086], ["N", 0.6667, 0.8333, 0.5086], ["N", 0.5, 0.0, 0.5086], ["N", 0.6667, 0.3333, 0.5086], ["N", 0.8333, 0.6667, 0.5086], ["N", 0.8333, 0.1667, 0.5086], ["Ga", 0.0, 0.5, 0.4685], ["Ga", 0.1667, 0.8333, 0.4685], ["Ga", 0.0, 0.0, 0.4685], ["Ga", 0.1667, 0.3333, 0.4685], ["Ga", 0.3333, 0.6667, 0.4685], ["Ga", 0.3333, 0.1667, 0.4685], ["Ga", 0.5, 0.5, 0.4685], ["Ga", 0.6667, 0.8333, 0.4685], ["Ga", 0.5, 0.0, 0.4685], ["Ga", 0.6667, 0.3333, 0.4685], ["Ga", 0.8333, 0.6667, 0.4685], ["Ga", 0.8333, 0.1667, 0.4685], ["N", 0.1667, 0.6667, 0.4554], ["N", 0.3333, 1.0, 0.4554], ["N", 0.1667, 0.1667, 0.4554], ["N", 0.3333, 0.5, 0.4554], ["N", 0.5, 0.8333, 0.4554], ["N", 0.5, 0.3333, 0.4554], ["N", 0.6667, 0.6667, 0.4554], ["N", 0.8333, 1.0, 0.4554], ["N", 0.6667, 0.1667, 0.4554], ["N", 0.8333, 0.5, 0.4554], ["N", 0.0, 0.8333, 0.4554], ["N", 1.0, 0.3333, 0.4554], ["Ga", 0.1667, 0.6667, 0.4153], ["Ga", 0.3333, 1.0, 0.4153], ["Ga", 0.1667, 0.1667, 0.4153], ["Ga", 0.3333, 0.5, 0.4153], ["Ga", 0.5, 0.8333, 0.4153], ["Ga", 0.5, 0.3333, 0.4153], ["Ga", 0.6667, 0.6667, 0.4153], ["Ga", 0.8333, 1.0, 0.4153], ["Ga", 0.6667, 0.1667, 0.4153], ["Ga", 0.8333, 0.5, 0.4153], ["Ga", 0.0, 0.8333, 0.4153], ["Ga", 1.0, 0.3333, 0.4153], ["N", 0.0, 0.5, 0.4022], ["N", 0.1667, 0.8333, 0.4022], ["N", 0.0, 0.0, 0.4022], ["N", 0.1667, 0.3333, 0.4022], ["N", 0.3333, 0.6667, 0.4022], ["N", 0.3333, 0.1667, 0.4022], ["N", 0.5, 0.5, 0.4022], ["N", 0.6667, 0.8333, 0.4022], ["N", 0.5, 0.0, 0.4022], ["N", 0.6667, 0.3333, 0.4022], ["N", 0.8333, 0.6667, 0.4022], ["N", 0.8333, 0.1667, 0.4022], ["Ga", 0.0, 0.5, 0.3621], ["Ga", 0.1667, 0.8333, 0.3621], ["Ga", 0.0, 0.0, 0.3621], ["Ga", 0.1667, 0.3333, 0.3621], ["Ga", 0.3333, 0.6667, 0.3621], ["Ga", 0.3333, 0.1667, 0.3621], ["Ga", 0.5, 0.5, 0.3621], ["Ga", 0.6667, 0.8333, 0.3621], ["Ga", 0.5, 0.0, 0.3621], ["Ga", 0.6667, 0.3333, 0.3621], ["Ga", 0.8333, 0.6667, 0.3621], ["Ga", 0.8333, 0.1667, 0.3621], ["N", 0.1667, 0.6667, 0.3489], ["N", 0.3333, 1.0, 0.3489], ["N", 0.1667, 0.1667, 0.3489], ["N", 0.3333, 0.5, 0.3489], ["N", 0.5, 0.8333, 0.3489], ["N", 0.5, 0.3333, 0.3489], ["N", 0.6667, 0.6667, 0.3489], ["N", 0.8333, 1.0, 0.3489], ["N", 0.6667, 0.1667, 0.3489], ["N", 0.8333, 0.5, 0.3489], ["N", 0.0, 0.8333, 0.3489], ["N", 1.0, 0.3333, 0.3489], ["H", 0.3333, 1.0, 0.328], ["H", 0.1667, 0.1667, 0.328], ["H", 0.3333, 0.5, 0.328], ["H", 0.5, 0.8333, 0.328], ["H", 0.6667, 0.6667, 0.328], ["H", 0.6667, 0.1667, 0.328], ["H", 0.8333, 0.5, 0.328], ["H", 0.0, 0.8333, 0.328], ["H", 1.0, 0.3333, 0.328], ["Ga", 0.9891, 0.491, 0.0013], ["Ga", 0.1673, 0.8324, 0.0012], ["Ga", 0.9972, 0.9924, 0.9997], ["Ga", 0.1471, 0.3127, 0.9996], ["Ga", 0.3267, 0.6573, 0.9943], ["Ga", 0.3363, 0.1742, 0.9986], ["Ga", 0.4987, 0.5018, 0.0039], ["Ga", 0.665, 0.8304, 0.0006], ["Ga", 0.5151, 0.0046, 0.0001], ["Ga", 0.6706, 0.341, 0.0], ["Ga", 0.836, 0.6685, 0.0011], ["Ga", 0.8188, 0.1641, 0.9995], ["N", 0.1648, 0.6588, 0.011], ["N", 0.3423, 0.006, 0.0103], ["N", 0.1664, 0.16, 0.0129], ["N", 0.3218, 0.4903, 0.0109], ["N", 0.491, 0.826, 0.0121], ["N", 0.4994, 0.3351, 0.0139], ["N", 0.6671, 0.6669, 0.0144], ["N", 0.8313, 0.0015, 0.0124], ["N", 0.6653, 0.1759, 0.0149], ["N", 0.8311, 0.5026, 0.0149], ["N", 0.0018, 0.8333, 0.0153], ["N", 0.9929, 0.3245, 0.0138], ["Ga", 0.1672, 0.6651, 0.0522], ["Ga", 0.3353, 0.0018, 0.0521], ["Ga", 0.1668, 0.1655, 0.0529], ["Ga", 0.3303, 0.4991, 0.0523], ["Ga", 0.4977, 0.8315, 0.0524], ["Ga", 0.5002, 0.3328, 0.0535], ["Ga", 0.6681, 0.6676, 0.0539], ["Ga", 0.8336, 0.0008, 0.0527], ["Ga", 0.6671, 0.1685, 0.054], ["Ga", 0.8326, 0.5004, 0.0538], ["Ga", 0.9999, 0.8334, 0.054], ["Ga", 0.9989, 0.3316, 0.0534], ["N", 0.0, 0.5, 0.0663], ["N", 0.1667, 0.8333, 0.0663], ["N", 0.0, 0.0, 0.0663], ["N", 0.1667, 0.3333, 0.0663], ["N", 0.3333, 0.6667, 0.0663], ["N", 0.3333, 0.1667, 0.0663], ["N", 0.5, 0.5, 0.0663], ["N", 0.6667, 0.8333, 0.0663], ["N", 0.5, 0.0, 0.0663], ["N", 0.6667, 0.3333, 0.0663], ["N", 0.8333, 0.6667, 0.0663], ["N", 0.8333, 0.1667, 0.0663], ["Ga", 0.0, 0.5, 0.1064], ["Ga", 0.1667, 0.8333, 0.1064], ["Ga", 0.0, 0.0, 0.1064], ["Ga", 0.1667, 0.3333, 0.1064], ["Ga", 0.3333, 0.6667, 0.1064], ["Ga", 0.3333, 0.1667, 0.1064], ["Ga", 0.5, 0.5, 0.1064], ["Ga", 0.6667, 0.8333, 0.1064], ["Ga", 0.5, 0.0, 0.1064], ["Ga", 0.6667, 0.3333, 0.1064], ["Ga", 0.8333, 0.6667, 0.1064], ["Ga", 0.8333, 0.1667, 0.1064], ["N", 0.1667, 0.6667, 0.1196], ["N", 0.3333, 1.0, 0.1196], ["N", 0.1667, 0.1667, 0.1196], ["N", 0.3333, 0.5, 0.1196], ["N", 0.5, 0.8333, 0.1196], ["N", 0.5, 0.3333, 0.1196], ["N", 0.6667, 0.6667, 0.1196], ["N", 0.8333, 1.0, 0.1196], ["N", 0.6667, 0.1667, 0.1196], ["N", 0.8333, 0.5, 0.1196], ["N", 0.0, 0.8333, 0.1196], ["N", 1.0, 0.3333, 0.1196], ["Ga", 0.1667, 0.6667, 0.1597], ["Ga", 0.3333, 1.0, 0.1597], ["Ga", 0.1667, 0.1667, 0.1597], ["Ga", 0.3333, 0.5, 0.1597], ["Ga", 0.5, 0.8333, 0.1597], ["Ga", 0.5, 0.3333, 0.1597], ["Ga", 0.6667, 0.6667, 0.1597], ["Ga", 0.8333, 1.0, 0.1597], ["Ga", 0.6667, 0.1667, 0.1597], ["Ga", 0.8333, 0.5, 0.1597], ["Ga", 0.0, 0.8333, 0.1597], ["Ga", 1.0, 0.3333, 0.1597], ["N", 0.0, 0.5, 0.1728], ["N", 0.1667, 0.8333, 0.1728], ["N", 0.0, 0.0, 0.1728], ["N", 0.1667, 0.3333, 0.1728], ["N", 0.3333, 0.6667, 0.1728], ["N", 0.3333, 0.1667, 0.1728], ["N", 0.5, 0.5, 0.1728], ["N", 0.6667, 0.8333, 0.1728], ["N", 0.5, 0.0, 0.1728], ["N", 0.6667, 0.3333, 0.1728], ["N", 0.8333, 0.6667, 0.1728], ["N", 0.8333, 0.1667, 0.1728], ["Ga", 0.0, 0.5, 0.2129], ["Ga", 0.1667, 0.8333, 0.2129], ["Ga", 0.0, 0.0, 0.2129], ["Ga", 0.1667, 0.3333, 0.2129], ["Ga", 0.3333, 0.6667, 0.2129], ["Ga", 0.3333, 0.1667, 0.2129], ["Ga", 0.5, 0.5, 0.2129], ["Ga", 0.6667, 0.8333, 0.2129], ["Ga", 0.5, 0.0, 0.2129], ["Ga", 0.6667, 0.3333, 0.2129], ["Ga", 0.8333, 0.6667, 0.2129], ["Ga", 0.8333, 0.1667, 0.2129], ["N", 0.1667, 0.6667, 0.226], ["N", 0.3333, 1.0, 0.226], ["N", 0.1667, 0.1667, 0.226], ["N", 0.3333, 0.5, 0.226], ["N", 0.5, 0.8333, 0.226], ["N", 0.5, 0.3333, 0.226], ["N", 0.6667, 0.6667, 0.226], ["N", 0.8333, 1.0, 0.226], ["N", 0.6667, 0.1667, 0.226], ["N", 0.8333, 0.5, 0.226], ["N", 0.0, 0.8333, 0.226], ["N", 1.0, 0.3333, 0.226], ["H", 0.3333, 1.0, 0.2469], ["H", 0.1667, 0.1667, 0.2469], ["H", 0.3333, 0.5, 0.2469], ["H", 0.5, 0.8333, 0.2469], ["H", 0.6667, 0.6667, 0.2469], ["H", 0.6667, 0.1667, 0.2469], ["H", 0.8333, 0.5, 0.2469], ["H", 0.0, 0.8333, 0.2469], ["H", 1.0, 0.3333, 0.2469], ["O", 0.393, 0.841, 0.8246], ["O", 0.9128, 0.3218, 0.6477], ["O", 0.9934, 0.6845, 0.8755], ["O", 0.1447, 0.3702, 0.8032], ["O", 0.1141, 0.8031, 0.6099], ["Si", 0.4174, 0.7878, 0.8533], ["Si", 0.8268, 0.1677, 0.9041], ["O", 0.2558, 0.1602, 0.6327], ["O", 0.3985, 0.8854, 0.8772], ["Si", 0.4756, 0.9151, 0.7226], ["O", 0.3576, 0.4924, 0.7185], ["N", 0.9925, 0.9618, 0.9617], ["O", 0.6622, 0.8017, 0.6119], ["Si", 0.6419, 0.076, 0.7699], ["O", 0.6029, 0.7132, 0.7061], ["O", 0.028, 0.6705, 0.701], ["Si", 0.8852, 0.4338, 0.6313], ["N", 0.642, 0.8093, 0.9627], ["O", 0.9583, 0.7295, 0.8017], ["O", 0.829, 0.4568, 0.7328], ["O", 0.956, 0.2212, 0.8844], ["O", 0.2083, 0.173, 0.8092], ["O", 0.7477, 0.6227, 0.8929], ["Si", 0.5213, 0.3777, 0.9509], ["O", 0.0906, 0.4484, 0.9365], ["Si", 0.5347, 0.5178, 0.7797], ["O", 0.1481, 0.9977, 0.7623], ["Si", 0.9294, 0.4199, 0.9383], ["O", 0.5745, 0.8344, 0.8663], ["O", 0.2735, 0.3403, 0.6706], ["O", 0.5361, 0.4682, 0.6864], ["O", 0.6955, 0.6867, 0.657], ["O", 0.7895, 0.6648, 0.8419], ["Si", 0.0336, 0.698, 0.7769], ["O", 0.5224, 0.5225, 0.9639], ["O", 0.1924, 0.6912, 0.9111], ["O", 0.447, 0.171, 0.6651], ["O", 0.2522, 0.3482, 0.8505], ["O", 0.9736, 0.0736, 0.7783], ["Si", 0.6599, 0.6287, 0.6879], ["O", 0.3998, 0.1407, 0.7612], ["O", 0.2363, 0.2622, 0.7598], ["O", 0.0204, 0.155, 0.6553], ["O", 0.4124, 0.4462, 0.803], ["O", 0.5155, 0.4044, 0.9182], ["Si", 0.2345, 0.5813, 0.9238], ["O", 0.0726, 0.2298, 0.9632], ["Si", 0.9908, 0.0839, 0.9419], ["Si", 0.2571, 0.3396, 0.8164], ["Si", 0.3345, 0.4955, 0.8698], ["O", 0.4188, 0.753, 0.7311], ["O", 0.986, 0.3406, 0.7472], ["Si", 0.183, 0.2465, 0.6442], ["O", 0.5558, 0.5251, 0.6124], ["O", 0.0148, 0.519, 0.6103], ["Si", 0.3525, 0.81, 0.7923], ["N", 0.3457, 0.6231, 0.9533], ["Si", 0.0428, 0.687, 0.9069], ["O", 0.1468, 0.8272, 0.9649], ["Si", 0.3765, 0.385, 0.6963], ["Si", 0.517, 0.6625, 0.9484], ["Si", 0.8761, 0.3842, 0.7566], ["Si", 0.6735, 0.6736, 0.6243], ["Si", 0.8071, 0.7071, 0.8103], ["O", 0.3633, 0.256, 0.9608], ["O", 0.9896, 0.5294, 0.7764], ["Er", 0.3242, 0.963, 0.6812], ["O", 0.8941, 0.3941, 0.9704], ["Si", 0.2839, 0.9712, 0.76], ["O", 0.7396, 0.3656, 0.6149], ["Si", 0.8506, 0.008, 0.8018], ["Si", 0.0051, 0.8187, 0.9528], ["Si", 0.9878, 0.8286, 0.6242], ["Si", 0.5552, 0.9338, 0.8895], ["Si", 0.8697, 0.7259, 0.8707], ["O", 0.3267, 0.6617, 0.7834], ["N", 0.1979, 0.7398, 0.6597], ["O", 0.9123, 0.0805, 0.8302], ["O", 0.491, 0.5124, 0.8714], ["Si", 0.6727, 0.9566, 0.946], ["O", 0.4884, 0.9379, 0.6906], ["O", 0.9665, 0.718, 0.7486], ["O", 0.3324, 0.7588, 0.608], ["N", 0.1361, 0.3171, 0.6178], ["O", 0.7233, 0.0243, 0.7894], ["O", 0.818, 0.2872, 0.9214], ["Er", 0.0293, 0.1047, 0.8648], ["O", 0.3414, 0.9704, 0.6338], ["O", 0.658, 0.0549, 0.9701], ["O", 0.7871, 0.6407, 0.7056], ["O", 0.8465, 0.1322, 0.6107], ["O", 0.6189, 0.0243, 0.7381], ["O", 0.5153, 0.4016, 0.7572], ["O", 0.3536, 0.2514, 0.7149], ["O", 0.0032, 0.8123, 0.6567], ["O", 0.7923, 0.8407, 0.8032], ["O", 0.8994, 0.5447, 0.655], ["O", 0.6848, 0.5772, 0.7933], ["Si", 0.032, 0.6817, 0.6678], ["O", 0.4644, 0.1912, 0.6048], ["Si", 0.585, 0.5512, 0.8986], ["O", 0.9317, 0.551, 0.924], ["Si", 0.482, 0.6501, 0.729], ["N", 0.8311, 0.0556, 0.93], ["O", 0.6803, 0.0918, 0.8869], ["O", 0.3342, 0.9372, 0.7296], ["O", 0.93, 0.8898, 0.8728], ["O", 0.4722, 0.9704, 0.7795], ["Si", 0.3929, 0.1405, 0.6346], ["Er", 0.2414, 0.3294, 0.9328], ["Er", 0.1832, 0.4621, 0.7655], ["O", 0.0312, 0.8151, 0.9202], ["O", 0.6376, 0.3522, 0.9632], ["O", 0.5281, 0.6328, 0.7596], ["O", 0.1011, 0.137, 0.9161], ["O", 0.0018, 0.9668, 0.6118], ["N", 0.2119, 0.8196, 0.7794], ["N", 0.279, 0.4913, 0.9017], ["Si", 0.1343, 0.1194, 0.7784], ["O", 0.3304, 0.6188, 0.8524], ["O", 0.7314, 0.2494, 0.7696], ["Si", 0.8984, 0.617, 0.7223], ["O", 0.8655, 0.6823, 0.9645], ["Si", 0.9661, 0.2273, 0.6322], ["Si", 0.2472, 0.8001, 0.6284], ["Si", 0.3783, 0.262, 0.7478], ["O", 0.8338, 0.6965, 0.6124], ["O", 0.5499, 0.9036, 0.9224], ["O", 0.5602, 0.657, 0.9174]]}, "definitions": "The barrier for holes is the channel's valence edge less the insulator's, and that for electrons is the insulator's conduction edge less the channel's. By our own rule, the glass's valence edge passes over one filled level for every 20 anions, which in oxides usually puts it 0.2 to 0.7 eV under the highest, and with nitrogen can put it further. Its conduction edge passes over up to as many empty levels that are spread over fewer than ten atoms.", "run_times": ["r²SCAN and HSE06 on the channel's crystal in our DFT code (4 atoms): 11 s on 16 vCPUs (Intel Xeon).", "melt, quench and vibrations of the glass with PET-MAD, 6 runs (114 atoms): 1,240 to 2,476 s each on 4 vCPUs (AMD EPYC, Intel Xeon).", "r²SCAN relaxation of the glass in our DFT code, 6 runs (114 atoms): 163 to 349 s each on 16 vCPUs (AMD EPYC, Intel Xeon).", "levels of the glass in our DFT code, once with HSE06 and twice with dielectric-dependent PBE0, 6 runs (114 atoms): 225 to 334 s each on 16 vCPUs (AMD EPYC, Intel Xeon).", "melt and quench of the insulator on the channel with PET-MAD, 10 runs (297 atoms): 1,537 to 3,090 s each on 16 vCPUs (AMD EPYC).", "r²SCAN relaxation of the stack in our DFT code, 10 runs (387 atoms): 338 to 2,160 s each on 16 vCPUs (AMD EPYC, Intel Xeon)."]}